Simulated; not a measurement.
{"formula": "C22H12Cl2", "space_group": "P2_1/c", "property": "spin–orbit splittings at the band edges", "method": {"name": "r²SCAN with spin–orbit coupling", "program": "dft", "known_error": "In our tests on 11 semiconductors with no atom heavier than tellurium, r²SCAN's split-off energies were typically 5% under the measured ones (in Carrier and Wei, arXiv:cond-mat/0403409), while its gaps are usually too narrow, and its spin splittings have had only one test against measurement (Sakano et al., arXiv:1205.3005)."}, "notes": ["The bands, and so the gap, were made self-consistent with spin–orbit coupling, with no atom moved.", "The crystal has an inversion, which with time reversal keeps every level twofold, so no band's spins are split.", "Coordinates of k are in the reciprocal axes of the conventional cell."], "caution": "The crystal's structure or ground state is in some doubt; see the notes after the results.", "structure": {"cell": {"a": 8.613, "b": 4.978, "c": 17.168, "beta": 97.62}, "sites": [["C", "4e", -0.0003, 0.0893, 0.1146], ["C", "4e", 0.0026, 0.7056, 0.9418], ["C", "4e", 0.1332, 0.5599, 0.6387], ["C", "4e", 0.1354, 0.5488, 0.9658], ["C", "4e", 0.1358, 0.7327, 0.1961], ["C", "4e", 0.139, 0.1537, 0.5228], ["C", "4e", 0.2692, 0.5892, 0.2185], ["C", "4e", 0.273, 0.1922, 0.0476], ["C", "4e", 0.2742, 0.5059, 0.6043], ["C", "4e", 0.4083, 0.643, 0.1847], ["C", "4e", 0.4106, 0.6606, 0.6295], ["H", "4e", 0.0289, 0.6906, 0.2211], ["H", "4e", 0.1065, 0.5469, 0.3603], ["H", "4e", 0.2707, 0.0699, 0.7618], ["H", "4e", 0.3792, 0.2309, 0.022], ["H", "4e", 0.4837, 0.1195, 0.8966], ["H", "4e", 0.5125, 0.5256, 0.2036], ["Cl", "4e", 0.3026, 0.6043, 0.9219]], "relaxed_in": "r²SCAN+rVV10", "starting_structure": "a measured one from the Crystallography Open Database"}, "values": {"r²SCAN_gap_without_the_coupling_eV": 0.66, "r²SCAN_gap_with_the_coupling_eV": 0.66, "valence_top_at": "near k = (0.5, 0.48, 0)", "conduction_bottom_at": "near k = (0.5, 0.48, 0)", "valence_spin_splitting_meV": 0, "valence_spin_splitting_coefficient_α_eV_Å": 0, "conduction_spin_splitting_meV": 0, "conduction_spin_splitting_coefficient_α_eV_Å": 0}, "ground_state": {"method": "r²SCAN+rVV10", "program": "dft", "energy_above_hull_meV_per_atom": 174, "magnetic_order": "none"}, "notes_on_the_results": {"notes": ["Without the coupling, neither edge is a threefold level that lies clear of the other bands, so no split-off energy is given.", "The remaining notes are on the crystal's structure and ground state.", "In our tests on crystals of molecules, so narrow a gap in r²SCAN+rVV10 was typically 25 to 40% narrower than HSE06's, which may itself be too narrow."]}, "run_times": {"this_property": ["r²SCAN single point, 2 runs (72 atoms): 11 s (12 k-points) and 23 s (60 k-points) on 16 vCPUs (Intel Xeon).", "r²SCAN single point with band energies, 6 runs (72 atoms, 32 k-points): from 11 s (bands at 10 k-points) to 33 s (bands at 89 k-points) on 16 vCPUs, summing to 1.9 min.", "r²SCAN+SOC single point with band energies (72 atoms, 24 k-points, with a search for the band edges over many further k-points): 2.3 min on 16 vCPUs (Intel Xeon).", "Together these used 76 vCPU-minutes."]}}